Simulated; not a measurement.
{"formula": "FeBe4Al", "space_group": "F-43m", "property": "plasma frequency and Fermi velocity", "method": {"name": "r²SCAN", "program": "The DFT code and BoltzTraP2 26.3.1", "known_error": "In our tests on 28 metals, its plasma frequencies missed the measured ones by 13% in the median and were mostly too high, most of all in the magnets Fe and FeSn, at 1.7 and 2.6 times the measured."}, "notes": ["BoltzTraP2 interpolated the bands from 189 irreducible k-points. The sums over the Fermi surface are at 300 K, without spin–orbit coupling. The plasma frequency is Drude's, unscreened. All electrons are taken to have one mean free path λ, which isn't calculated. Correlations that make electrons heavier are left out.", "These are the figures of the magnetic order that is given, and can change much with that order.", "The remaining notes are on the crystal's structure and ground state.", "r²SCAN can give a metal moments that are too large, or that the real one lacks, and can choose the wrong order."], "caution": "The crystal's structure or ground state is in some doubt; see the notes after the results.", "structure": {"cell": {"a": 6.015}, "sites": [["Fe", "4a", 0, 0, 0], ["Be", "16e", 0.6264, 0.6264, 0.6264], ["Al", "4c", 0.25, 0.25, 0.25]], "relaxed_in": "r²SCAN", "starting_structure": "a calculated one from the Materials Project"}, "values": {"plasma_frequency_eV": 2.45, "rms_fermi_velocity_1e5_m_per_s": 2.89, "resistivity_times_mean_free_path_1e-16_ohm_m2": 24.9}, "ground_state": {"method": "r²SCAN", "program": "dft", "energy_above_hull_meV_per_atom": 0, "magnetic_order": "antiferromagnetic"}, "notes_on_the_results": {"notes": ["On their own k-mesh, these sums have 0.25 states per eV and atom at the Fermi level.", "The remaining notes are on the crystal's structure and ground state.", "In its magnetic order, a distortion strains the crystal by up to 0.2%, which is averaged out in the structure that is given."]}, "run_times": {"this_property": ["r²SCAN single point with band energies, 3 runs (12 atoms, 768 k-points, spin-polarised): from 12 s (bands at 75 k-points) to 21 s (bands at 320 k-points) on 16 vCPUs (Intel Xeon), summing to 54 s.", "BoltzTraP2, band interpolation and Boltzmann transport, 2 runs (12 atoms, 8 bands): 4 s (75 irreducible k-points) and 5 s (189 irreducible k-points) on 4 vCPUs (Intel Xeon).", "Together these used 15 vCPU-minutes."]}}